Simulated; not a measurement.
{"formula": "Cs2Rb2ZnBi2", "space_group": "R-3m", "property": "lattice thermal conductivity", "of": {"temperature_K": 600}, "method": {"name": "the phonons' Boltzmann equation with three-phonon, four-phonon and isotope scattering, and wave-like tunnelling between branches, on forces from r²SCAN+rVV10", "program": "The DFT code, phono3py 4.13 and FourPhonon 1.3, with our own scripts for the force constants", "known_error": "In our tests near 300 K, some in PBEsol, crystals that were too anharmonic for this method or had imaginary modes came out at 0.3 to 4 times the measured value."}, "notes": ["The crystal is taken as perfectly ordered, and any mixing of its elements on one kind of site, as in a solid solution, would usually lower the conductivity, and greatly if their masses differ widely.", "Wavevectors q are in the reciprocal axes of the conventional cell.", "The vibrations are calculated without spin–orbit coupling, which can shift them with such heavy atoms.", "The remaining notes are on the crystal's structure and ground state.", "The ground state's two gaps alone don't show whether spin–orbit coupling has inverted the bands.", "Without spin–orbit coupling, the gap in r²SCAN+rVV10 of a compound of Pb, Bi or Po can be far wider than the real one, as it is in PbTe and Bi₂Te₃.", "With spin–orbit coupling a gap in r²SCAN+rVV10 is usually too narrow, unless the bands are inverted, so it needn't be nearer the real one than the gap without."], "caution": "Some of these results are doubtful; see the notes after them.", "values": {"conductivity_W_per_m_K": null}, "structure": {"cell": {"a": 6.329, "c": 31.118}, "sites": [["Cs", "6c", 0, 0, 0.2062], ["Rb", "6c", 0, 0, 0.3724], ["Zn", "3a", 0, 0, 0], ["Bi", "6c", 0, 0, 0.0817]], "relaxed_in": "r²SCAN+rVV10", "starting_structure": "a calculated one from the Open Quantum Materials Database"}, "ground_state": {"method": "r²SCAN+rVV10", "program": "dft", "energy_above_hull_meV_per_atom": 16, "magnetic_order": "none"}, "notes_on_the_results": {"notes": ["The conductivity isn't settled, since in displacements as large as thermal motion's at 600 K the cubic forces are 41.5% of the harmonic ones, and we trust force constants of the lattice at rest only up to 30%. The fitted force constants give no imaginary phonon.", "Its phonons' widths are on average 12.5% of their frequencies, where we trust this perturbation theory only up to 8%. Without four-phonon scattering, whose calculated rates are unsure once they are so high, the mean width would be 6.9%. The solution itself came to 0.24 W/(m K), as a mean over directions. That and the figures below may be far off, and count as no values. In our tests, crystals that were too anharmonic mostly came out at 0.4 to 0.9 times their measured conductivities, but CuI at 4 times. The force constants were fitted to the forces in 114 randomly displaced supercells, with Born charges found by perturbation theory with r²SCAN.", "By direction, the solution came to 0.24 W/(m K) in the plane of a and b, and 0.26 along c.", "The heat capacity is 0.80 MJ/(m³ K). In displacements as large as classical thermal motion's, the cubic forces are 41% of the harmonic ones. The strongest bonds set that figure, which says little of a loosely held atom. Over all the modes, most of which carry little heat, the phonons' widths are on average 12.5% of their frequencies, and would be 6.9% without four-phonon scattering. Four-phonon collisions make 28% of the scattering of those that carry the heat.", "Half of the heat is carried by phonons below 18 cm⁻¹, and nine tenths below 38, in a spectrum that reaches 263 and whose widest gap runs from 113 to 254. Half is carried by free paths of over 4.3 nm, in modes that hold 2.1% of the heat capacity. Half is carried by phonons that are faster than 1.1 km/s, and half by those that live longer than 3.3 ps. These medians follow whichever modes still carry the heat, so more scattering can raise them.", "By frequency, in steps of 5 cm⁻¹ from zero, the shares of the heat are 6, 17, 19, 17, 14, 11, 4, 3, 2 and 2%, with 5% above 50. By branch, counted from the lowest at each wavevector, the first 6 carry 22, 28, 20, 10, 9 and 3%, and the other 15 together 8%.", "These are the 8 modes with the largest shares of the heat on this mesh of 1,521 wavevectors, each with its number of equivalent wavevectors, its frequency, speed and lifetime, and their joint share: branch 3 at q = (1/13, 0, 0), ×6, 9 cm⁻¹, 2.0 km/s, 24 ps, 4.8%; branch 2 at q = (1/13, 0, 0), ×6, 5 cm⁻¹, 1.1 km/s, 56 ps, 3.4%; branch 3 at q = (0, 0, 1/3), ×2, 10 cm⁻¹, 2.6 km/s, 21 ps, 1.9%; branch 2 at q = (1/13, 0, 1/3), ×6, 8 cm⁻¹, 1.4 km/s, 20 ps, 1.7%; branch 3 at q = (0, 1/13, 1/3), ×6, 11 cm⁻¹, 2.0 km/s, 9.3 ps, 1.6%; branch 2 at q = (1/13, 1/13, 1/3), ×12, 10 cm⁻¹, 1.5 km/s, 10.0 ps, 1.6%; branch 2 at q = (0, 1/13, 1/3), ×6, 8 cm⁻¹, 1.4 km/s, 19 ps, 1.5%; branch 3 at q = (1/13, 0, 1/3), ×6, 12 cm⁻¹, 1.9 km/s, 8.9 ps, 1.4%. The modes nearest Γ also stand for the longer waves that the mesh misses, so their shares, and those of the lowest frequencies, depend on the mesh. The four-phonon rates are sampled at random, so the lifetime and share of a mode that is scattered mostly that way can be far off.", "It would be 31% higher without four-phonon scattering, the same with one isotope of each element, and 3% lower by relaxation times, which treat every collision as resisting the flow. Tunnelling between modes gives 29% of it, or 0.07 W/(m K), which is left out of the shares of the heat above. Our own correction for the longest sound waves, which phono3py's mesh samples poorly, gives 6% of the conductivity. In grains of 100 nm, whose walls scatter every phonon, it is 0.23 W/(m K), or 96% as much. That includes 0.07 W/(m K) of tunnelling, which was calculated again with the walls' scattering added to the modes' widths. Of the heat in those grains, tunnelling aside, half is carried below 19 cm⁻¹ and nine tenths below 40, and the lowest three branches carry 67%. With tunnelling, the conductivity within such a grain is 0.22 W/(m K) along a, 0.22 along b and 0.24 along c. Tunnelling isn't calculated again for the mean values without four-phonon scattering and with one isotope of each element, but is held at 0.07 W/(m K).", "By the fitted force constants, the lowest optical mode at Γ is 15 cm⁻¹, moving the atoms mostly perpendicular to c, with 64% of its kinetic energy on Bi, 26% on Cs and 10% on Rb; and the lowest mode of the waves that double the cell, at q = (0, 0, 3/2), is 8 cm⁻¹, moving the atoms mostly perpendicular to c, with 58% of its kinetic energy on Bi and 33% on Cs. Under 40 cm⁻¹ the fit can be off by tens of cm⁻¹, and can hide a weak instability. A mode can be low because its atoms are heavy, so these shares needn't show which atom is held most loosely.", "At 600 K its phonons are strongly damped. Heat then also shifts their frequencies, which is left out, and can change the value by a third or more.", "In its harmonic spectrum, by frozen waves, a mode at Γ or on the zone's boundary is too soft, beside the calculation's noise, to be sure of its frequency or that it's real."]}, "run_times": {"this_property": ["Drawing of randomly displaced supercells: 1 s on 4 vCPUs (AMD EPYC).", "r²SCAN+rVV10 single point, 102 runs: from 5 s (21 atoms, 2×2×2 k-mesh) to 54 s (35 atoms, 12 k-points) on 16 vCPUs, summing to 24 min.", "r²SCAN+rVV10 single point, 16 runs (21 atoms, 6 k-points): 31 to 37 s each on 4 vCPUs (Intel Xeon), summing to 9.0 min.", "r²SCAN DFPT permittivity and Born charges with their ground state (7 atoms, 64 k-points, further k-points of its own for the field's response): 23 s on 16 vCPUs (Intel Xeon).", "phono3py and FourPhonon, phonon Boltzmann transport with three-phonon scattering and randomly sampled four-phonon processes, after a fit of force constants to given forces (7 atoms, 1,521 three-phonon q-points): 3.2 min on 16 vCPUs (AMD EPYC).", "Together these used 7.8 vCPU-hours."]}}